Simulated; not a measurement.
{"formula": "V2CS", "space_group": "R-3m", "property": "Bader charges", "method": {"name": "r²SCAN, with Bader's analysis of the density", "program": "our DFT code", "known_error": "In our tests on over 100 crystals, our DFT code's and VASP's mean charges of an element differed by 0.01 e in the median, and by about 0.3 e at most, in perchlorates, where our DFT code's match a calculation with all the electrons."}, "notes": ["A Bader charge is not an oxidation state: in a salt it's usually smaller, and in an alloy it also counts how the atoms share the space.", "Our own script averages the atoms' charges, and gives any maximum of the density on a bond between two like atoms of a non-metal or metalloid to those atoms.", "Electrons between the atoms, as in an electride, count as an atom's unless the density has a maximum there.", "The remaining notes are on the crystal's structure and ground state.", "r²SCAN can give a metal moments that are too large, or that the real one lacks, and can choose the wrong order."], "structure": {"cell": {"a": 3.116, "c": 16.482}, "sites": [["V", "6c", 0, 0, 0.2729], ["C", "3a", 0, 0, 0], ["S", "3b", 0, 0, 0.5]], "relaxed_in": "r²SCAN", "starting_structure": "a calculated one from the Alexandria database"}, "values": {"mean_charges_e": {"V": 1.45, "C": -1.79, "S": -1.11}, "mean_basin_volumes_Å3": {"V": 8.5, "C": 11.2, "S": 17.9}}, "ground_state": {"method": "r²SCAN", "program": "our DFT code", "energy_above_hull_meV_per_atom": 170, "magnetic_order": "antiferromagnetic"}, "run_times": {"this_property": ["Our DFT code, r²SCAN single point with Bader charges (8 atoms, 1,024 k-points, spin-polarised): 77 s on 4 vCPUs (Intel Xeon)."]}}